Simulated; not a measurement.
{"material": "amorphous C₉₅B₅ at 3.021 g/cm³", "nominal_atomic_percent": {"B": 5.0, "C": 95.0}, "how_its_cells_were_made": "Learned potentials (NEPs) cooled 6 melts of about 98 atoms (starting temperature 5200 to 5800 K) at 50 to 810 K/ps, at the stated density. Of several coolings of each, the amorphous one of lowest energy was annealed by the learned potential PET-MAD. The amorphous ones were 4 from NEP89. VASP, in r²SCAN+rVV10 without spin, then relaxed each glass's atoms at 0 K. Springs hindered gas molecules from forming while it was hot. The density is an input. So fast a quench leaves far more dangling bonds than a real film has, and the composition may really crystallise or unmix.", "cell": "Number 2 of 4. One cell's values scatter about the glass's.", "atoms_in_the_cell": {"B": 6, "C": 95}, "structure": {"method": "A learned potential's quench, last relaxed in r²SCAN+rVV10 by our DFT code.", "cubic_cell_side_angstrom": 8.719, "positions_angstrom": {"B": [[1.4, 8.41, 4.4], [3.64, 4.17, 4.75], [8.46, 7.19, 2.32], [1.07, 3.79, 8.21], [0.89, 6.44, 5.49], [3.88, 6.05, 8.4]], "C": [[5.57, 4.35, 0.33], [3.36, 1.3, 0.73], [2.94, 2.9, 2.65], [5.25, 3.09, 8.42], [7.22, 7.76, 3.27], [1.74, 4.21, 0.87], [7.2, 1.15, 7.42], [3.19, 4.3, 3.26], [8.32, 3.36, 8.51], [8.1, 1.36, 3.14], [4.78, 8.71, 2.77], [6.13, 5.67, 4.8], [1.16, 0.6, 1.89], [0.8, 4.27, 3.88], [0.86, 6.11, 2.57], [1.73, 2.48, 7.6], [3.15, 4.84, 0.77], [3.9, 8.58, 6.55], [6.16, 4.93, 3.58], [2.56, 2.8, 6.42], [8.1, 4.04, 5.46], [7.16, 1.28, 0.22], [0.26, 8.24, 1.23], [5.49, 2.14, 1.85], [4.58, 1.04, 6.98], [5.12, 4.67, 6.79], [2.31, 4.22, 5.83], [6.23, 7.23, 4.34], [2.64, 7.54, 1.24], [6.66, 6.57, 8.15], [7.06, 0.52, 3.14], [4.64, 6.26, 2.22], [6.08, 3.58, 3.5], [5.71, 1.14, 2.99], [8.3, 2.22, 0.78], [2.08, 1.44, 8.61], [1.96, 5.54, 6.53], [7.99, 5.93, 8.59], [0.65, 1.78, 6.75], [7.4, 2.84, 5.82], [6.06, 0.94, 6.39], [7.97, 8.56, 7.48], [6.55, 3.21, 2.19], [5.56, 2.33, 4.23], [6.51, 7.61, 0.66], [7.97, 2.64, 2.28], [5.72, 1.78, 0.43], [2.59, 7.98, 6.87], [7.95, 4.68, 0.63], [1.73, 8.69, 7.97], [3.34, 5.42, 2.29], [6.14, 5.65, 2.26], [6.14, 8.04, 5.81], [5.06, 8.22, 0.83], [3.05, 6.49, 6.93], [2.3, 6.66, 2.43], [4.02, 2.36, 6.33], [5.44, 5.48, 8.02], [1.32, 7.63, 0.26], [0.86, 5.64, 3.94], [0.63, 6.37, 8.41], [1.68, 1.57, 4.25], [0.91, 3.72, 5.23], [3.33, 0.31, 3.01], [3.07, 1.75, 3.77], [1.14, 5.27, 7.69], [4.66, 0.79, 0.04], [6.59, 4.49, 1.34], [7.42, 5.29, 5.53], [1.37, 2.28, 5.49], [0.77, 0.89, 3.35], [4.88, 3.37, 7.05], [4.21, 3.76, 0.72], [1.65, 2.99, 1.82], [8.01, 2.36, 7.07], [0.52, 4.83, 1.63], [0.44, 3.63, 2.58], [8.1, 6.37, 6.05], [4.76, 7.69, 6.04], [7.21, 7.38, 6.81], [2.66, 0.27, 1.71], [0.63, 0.23, 6.97], [3.76, 7.21, 4.44], [4.01, 6.48, 5.72], [4.75, 5.22, 5.49], [1.33, 8.1, 5.88], [2.65, 7.81, 3.71], [4.91, 7.36, 3.52], [4.0, 2.58, 1.61], [4.12, 2.5, 4.76], [7.7, 8.57, 0.36], [4.11, 7.11, 0.9], [6.94, 6.9, 1.99], [6.39, 2.05, 5.41], [1.07, 1.78, 1.03]]}}, "density": {"method": "It's an input.", "g_per_cm3": 3.02}, "pressure": {"method": "The static pressure at that density, in r²SCAN+rVV10 by our DFT code.", "known_error": "It was within 1.5 GPa of VASP's in 19 films. It depends on the quench, and isn't a prediction of a deposited film's stress.", "gpa": -0.7}, "thermal_conductivity": {"method": "Calculated by the harmonic theory of Allen and Feldman, in r²SCAN+rVV10 without spin, by our plane-wave PAW DFT code. That relaxed the cell's atoms again at its volume, to 0.003 eV/Å, and found its force constants by perturbation theory, at 500 eV and the k-point (¼, ¼, ¼). They were interpolated to 4×4×4 wavevectors. The long-ranged forces of the Born charges are left out in this cell, where the filled and empty levels at that k-point, which may be a defect's, lie within 0.5 eV, and the levels there are smeared by 0.05 eV. A mode's diffusivity sums its couplings to the others by the heat flux, and we gave that sum's delta function a Gaussian's standard deviation of 2.9 meV, which is four spacings of the lower half of the modes. The modes have Bose–Einstein statistics, and the structure is frozen at every temperature. Anharmonicity, the long free paths of sound waves, any electrons' heat and a film's interfaces are left out.", "known_error": "It failed its check, and can read far too low. For 17 films of silicon nitride, silicon and carbon at room temperature, it gave a median 0.7 of the measured value, and 0.4 to 1.0 for eight in ten. It told them apart no better than one constant does. Hydrogenated silicon came out at a third of the measured value, and a bulk diamond-like carbon at under a tenth. Three carbon films read 0.8 to 1.5 at room temperature, and 0.4 to 0.9 at 100 K.", "cautions": ["Some of these results are doubtful; see the notes after them."], "at_300_k_w_per_m_k": 2.27, "along_x_y_and_z_at_300_k_w_per_m_k": [2.33, 2.56, 1.94], "by_temperature_w_per_m_k": {"100 K": 0.496, "150 K": 0.97, "200 K": 1.45, "250 K": 1.9, "300 K": 2.27, "400 K": 2.84, "500 K": 3.21, "600 K": 3.46}, "notes_on_the_results": {"cautions": ["In this cell, halving or doubling the Gaussian changes the value at 300 K by 19%.", "In this cell, halving or doubling the Gaussian changes the value at 100 K by 52%."]}}, "notes_on_the_results": {"remarks": ["2 of the 6 melts ended with crystallites or stacked layers, and are left out."]}, "run_times": ["r²SCAN+rVV10 relaxation, perturbation theory and Allen–Feldman sums in our DFT code (101 atoms): 275 s on 16 vCPUs (AMD EPYC)."]}